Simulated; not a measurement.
{"formula": "K2LiSrBr5", "space_group": "Cmc2_1", "property": "spin–orbit splittings at the band edges", "method": {"name": "r²SCAN with spin–orbit coupling", "program": "dft", "known_error": "In our tests on 11 semiconductors with no atom heavier than tellurium, r²SCAN's split-off energies were typically 5% under the measured ones (in Carrier and Wei, arXiv:cond-mat/0403409), while its gaps are usually too narrow, and its spin splittings have had only one test against measurement (Sakano et al., arXiv:1205.3005)."}, "notes": ["The bands, and so the gap, were made self-consistent with spin–orbit coupling, with no atom moved.", "The remaining notes are on the crystal's structure and ground state.", "The gap of a halide in r²SCAN+rVV10 is typically 25 to 35% too narrow, by our tests."], "caution": "Some of these results are doubtful; see the notes after them.", "values": {"r²SCAN_gap_without_the_coupling_eV": 5.05, "r²SCAN_gap_with_the_coupling_eV": 4.93, "valence_top_at": "Γ", "conduction_bottom_at": "Γ", "valence_spin_splitting_meV": 3, "valence_spin_splitting_coefficient_α_eV_Å": 0.06, "conduction_spin_splitting_meV": 0, "conduction_spin_splitting_coefficient_α_eV_Å": "under 0.05"}, "structure": {"cell": {"a": 4.458, "b": 18.723, "c": 13.531}, "sites": [["K", "4a", 0, 0.104, 0], ["K", "4a", 0, 0.1236, 0.3528], ["Li", "4a", 0, 0.4566, 0.2533], ["Sr", "4a", 0, 0.2008, 0.658], ["Br", "4a", 0, 0.0392, 0.6652], ["Br", "4a", 0, 0.2894, 1.0059], ["Br", "4a", 0, 0.3155, 0.3108], ["Br", "4a", 0, 0.3591, 0.6749], ["Br", "4a", 0, 0.4927, 0.9182]], "relaxed_in": "r²SCAN+rVV10", "starting_structure": "a calculated one from the Alexandria database"}, "ground_state": {"method": "r²SCAN+rVV10", "program": "dft", "energy_above_hull_meV_per_atom": 20, "magnetic_order": "none"}, "notes_on_the_results": {"notes": ["Without the coupling, the valence edge at Γ has three levels within 91 meV. With it, the second pair of levels there lies 76 meV lower than the first, and the third 196 meV lower. The closest fit to one threefold level has a split-off energy of 143 meV. That doesn't count as a value, since without the coupling another level lies only 84 meV beyond them, and may be among those pairs.", "Without the coupling, the conduction edge isn't a threefold level that lies clear of the other bands, so it gets no split-off energy.", "Spins at the valence edge: the band's two branches lie 3.0 meV apart. The edge lies 0.028 Å⁻¹ from Γ, where time reversal makes them meet, and under 1 meV higher than the band there. Near Γ they part by 2αk, with a linear coefficient α of 0.06 eV Å along [0 1 0] and next to nothing across it. The spins keep mostly to one axis, along [1 0 0]. Their component along it makes up 94% of their squared length, with each direction of k weighted by its splitting squared. Rashba's pattern makes up 26% of the spins' squared length, with the same weights.", "Spins at the conduction edge: the band's two branches lie within 1 meV of each other. Near Γ they have no splitting that is linear in k, or one with a coefficient under 0.05 eV Å."]}, "run_times": {"this_property": ["r²SCAN single point, 2 runs (18 atoms): 17 s (20 k-points) and 51 s (80 k-points) on 4 vCPUs (Intel Xeon).", "r²SCAN single point with band energies (18 atoms, 20 k-points, bands at 54 k-points): 16 s on 16 vCPUs (AMD EPYC).", "r²SCAN single point with band energies (18 atoms, 20 k-points, bands at 5 k-points): 28 s on 4 vCPUs (Intel Xeon).", "r²SCAN+SOC single point with band energies (18 atoms, 20 k-points, with a search for the band edges over many further k-points): 2.7 min on 16 vCPUs (Intel Xeon).", "Together these used 54 vCPU-minutes."]}}